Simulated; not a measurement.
{"formula": "Co3Rh3Pt2", "space_group": "Pmmm", "property": "Bader charges", "method": {"name": "r²SCAN, with Bader's analysis of the density", "program": "our DFT code", "known_error": "In our tests on over 100 crystals, our DFT code's and VASP's mean charges of an element differed by 0.01 e in the median, and by about 0.3 e at most, in perchlorates, where our DFT code's match a calculation with all the electrons."}, "notes": ["Sites are numbered by element in the order of the structure's list, and are given only where an element's atoms differ by 0.05 e or more.", "A Bader charge is not an oxidation state: in a salt it's usually smaller, and in an alloy it also counts how the atoms share the space.", "Our own script averages the atoms' charges, and gives any maximum of the density on a bond between two like atoms of a non-metal or metalloid to those atoms.", "Electrons between the atoms, as in an electride, count as an atom's unless the density has a maximum there.", "The values leave out spin–orbit coupling.", "The remaining notes are on the crystal's structure and ground state.", "r²SCAN puts the magnetic metals Cr, Fe and Co too low in energy beside many of their compounds, so one that has been made can seem unstable, most of all where that element is among its competing phases.", "The magnetic orders were compared without spin–orbit coupling, which is strong on Rh, and can change which is lowest.", "r²SCAN can give a metal moments that are too large, or that the real one lacks, and can choose the wrong order."], "values": {"mean_charges_e": {"Co": 0.51, "Rh": -0.1, "Pt": -0.62}, "charges_of_unlike_sites_e": {"Co1": 0.46, "Co2": 0.53, "Rh1": -0.03, "Rh2": -0.2, "Rh3": -0.06}, "mean_basin_volumes_Å3": {"Co": 10.2, "Rh": 14.3, "Pt": 16.8}}, "structure": {"cell": {"a": 3.755, "b": 3.797, "c": 7.504}, "sites": [["Co", "1a", 0, 0, 0], ["Co", "2r", 0, 0.5, 0.2443], ["Rh", "1c", 0, 0, 0.5], ["Rh", "1f", 0.5, 0.5, 0], ["Rh", "1h", 0.5, 0.5, 0.5], ["Pt", "2s", 0.5, 0, 0.2454]], "relaxed_in": "r²SCAN", "starting_structure": "a calculated one from the Alexandria database"}, "ground_state": {"method": "r²SCAN", "program": "our DFT code", "energy_above_hull_meV_per_atom": 29, "magnetic_order": "ferromagnetic"}, "run_times": {"this_property": ["Our DFT code, r²SCAN single point with Bader charges (8 atoms, 800 k-points, spin-polarised): 35 s on 16 vCPUs (AMD EPYC)."]}}